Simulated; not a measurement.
{"formula": "Ni3Pt2", "space_group": "P-1", "property": "plasma frequency and Fermi velocity", "method": {"name": "r²SCAN", "program": "The DFT code and BoltzTraP2 26.3.1", "known_error": "In our tests on 28 metals, its plasma frequencies missed the measured ones by 13% in the median and were mostly too high, most of all in the magnets Fe and FeSn, at 1.7 and 2.6 times the measured."}, "notes": ["BoltzTraP2 interpolated the bands from 6888 irreducible k-points. The sums over the Fermi surface are at 300 K, without spin–orbit coupling. The plasma frequency is Drude's, unscreened. All electrons are taken to have one mean free path λ, which isn't calculated. Correlations that make electrons heavier are left out.", "These are the figures of the magnetic order that is given, and can change much with that order.", "The remaining notes are on the crystal's structure and ground state.", "r²SCAN can give a metal moments that are too large, or that the real one lacks, and can choose the wrong order."], "structure": {"cell": {"a": 4.533, "b": 5.306, "c": 5.814, "alpha": 103.12, "beta": 96.97, "gamma": 107.3}, "sites": [["Ni", "2i", 0.1039, 0.4534, 0.2135], ["Ni", "2i", 0.2972, 0.8349, 0.5958], ["Ni", "2i", 0.3041, 0.3597, 0.5976], ["Pt", "2i", 0.1014, 0.9562, 0.2239], ["Pt", "2i", 0.4862, 0.7415, 0.9961]], "relaxed_in": "r²SCAN", "starting_structure": "a calculated one from the Alexandria database"}, "values": {"plasma_frequency_eV": 4.74, "rms_fermi_velocity_1e5_m_per_s": 3.48, "resistivity_times_mean_free_path_1e-16_ohm_m2": 9.82, "lowest_plasma_frequency_eV": 4.54, "highest_plasma_frequency_eV": 4.95, "resistivity_times_mean_free_path_along_best_axis_1e-16_ohm_m2": 9.05, "resistivity_times_mean_free_path_along_worst_axis_1e-16_ohm_m2": 10.4, "spin_polarisation_of_current_percent": 40}, "ground_state": {"method": "r²SCAN", "program": "dft", "energy_above_hull_meV_per_atom": 39, "magnetic_order": "ferromagnetic"}, "notes_on_the_results": {"notes": ["The plasma frequency is 4.95 eV at 13° from [110], 4.73 at 20° from [1−1−1] and 4.54 at 16° from c, with a root mean square of 4.74.", "The resistivity times λ is 9.05 × 10⁻¹⁶ Ω m² at 14° from [110], 10.1 at 4° from [1−10] and 10.4 at 3° from the normal to the ab plane, with a harmonic mean of 9.82.", "The mean plasma frequency is 3.96 eV for the majority spin and 2.61 eV for the minority spin, which add in squares. In these sums the two spins have 0.15 and 0.75 states per eV and atom, with root-mean-square velocities of 7.07 and 2.10 × 10⁵ m/s. With one relaxation time, the current's spin polarisation is 40%, in favour of the majority spin."]}, "run_times": {"this_property": ["r²SCAN single point with band energies, 30 runs (10 atoms, 770 k-points, spin-polarised): from 54 s (bands at 406 k-points) to 96 s (bands at 320 k-points) on 16 vCPUs (AMD EPYC), summing to 37 min.", "BoltzTraP2, band interpolation and Boltzmann transport, 3 runs (10 atoms): from 21 s (18 bands, 316 irreducible k-points) to 50 s (19 bands, 2,382 irreducible k-points) on 4 vCPUs (Intel Xeon), summing to 1.7 min.", "BoltzTraP2, band interpolation and Boltzmann transport (10 atoms, 19 bands, 6,888 irreducible k-points): 2.6 min on 32 vCPUs (AMD EPYC).", "Together these used 11 vCPU-hours."]}}